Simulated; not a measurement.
{"formula": "In2GeSe4", "space_group": "C2/m", "property": "infrared spectrum", "method": {"name": "r²SCAN+rVV10, from the harmonic vibrations at Γ and the Born charges, with the response to a field in r²SCAN", "program": "dft", "known_error": "In our tests of r²SCAN on 200 measured infrared and Raman lines of 41 crystals, half of the frequencies were within 1.6% and nine in ten within 7%, soft ones worst, but no intensity was compared with a measurement."}, "notes": ["By symmetry, the optical modes are 6Ag + 3Bg, seen in Raman spectra alone; and 3Au + 6Bu, seen in infrared spectra alone.", "Only a few kinds of bond are examined in naming a mode's motion, so it may also stretch others.", "The lines are at their harmonic, transverse frequencies, and a negative one is imaginary. Stability away from Γ wasn't calculated. Intensities are areas, averaged over directions and for a mole of the formula as it's written. A relative one has the largest as 100, and is null where symmetry forbids the line. Brackets give the direction of the field that is absorbed. Only the main shares of the kinetic energy are given."], "caution": "Some of these results are doubtful; see the notes after them.", "values": {"infrared_active_lines": 9, "strongest_line_cm-1": null}, "structure": {"cell": {"a": 14.169, "b": 3.993, "c": 6.787, "beta": 114.85}, "sites": [["In", "4i", 0.27, 0, 0.2872], ["Ge", "2a", 0, 0, 0], ["Se", "4i", 0.1206, 0, 0.4467], ["Se", "4i", 0.3637, 0, 0.0131]], "relaxed_in": "r²SCAN+rVV10", "starting_structure": "a calculated one from the Alexandria database"}, "ground_state": {"method": "r²SCAN+rVV10", "program": "dft", "energy_above_hull_meV_per_atom": 64, "magnetic_order": "none"}, "notes_on_the_results": {"notes": ["In r²SCAN+rVV10 the gap is only 0.27 eV, under the 0.3 eV that we ask of an infrared spectrum. So the spectrum's numbers are only as calculated, and the instability is unsure too. None but the number of lines counts as a value.", "The second strongest line, at 35i cm⁻¹, is 98% as strong as the strongest, so a small error could make them change places.", "The Born charges, as means over directions and each element's atoms, are 4.02 for In, 4.90 for Ge and −3.24 for Se. A line's dipole needn't follow from the mean Born charges, since their principal values run from 3.32 to 6.06 for Ge and from −4.97 to −1.27 for Se.", "An imaginary frequency means that in r²SCAN+rVV10 the crystal would distort along that vibration. Moving the atoms along the vibration at 35i cm⁻¹ would lower the space group to Cm.", "The remaining notes are on the crystal's structure and ground state.", "In r²SCAN+rVV10, a gap as narrow as this crystal's is often half the real one, or less."]}, "run_times": {"this_property": ["r²SCAN+rVV10 finite-difference Γ-point phonons with their ground state, 2 runs (7 atoms): 7 s (240 k-points) and 14 s (960 k-points) on one H100 GPU.", "r²SCAN DFPT permittivity and Born charges with their ground state (7 atoms, 240 k-points, further k-points of its own for the field's response): 5.7 min on 4 vCPUs (Intel Xeon Platinum 8488C).", "Together these used 23 vCPU-minutes and 20 s of an H100."]}}